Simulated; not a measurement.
{"formula": "NaAsS2", "space_group": "P2_1/c", "property": "elastic stiffness", "method": {"name": "r²SCAN, from the stresses under strains of about 1% with the atoms relaxed, at 0 K", "program": "dft", "known_error": "In our tests of r²SCAN on semiconductors and insulators without moments, the bulk modulus was typically 6% from the measured one (167 crystals), and the shear modulus 4%, mostly too high (57)."}, "notes": ["The constants are the independent ones, in Voigt's notation, with x along a and y in the plane of a and b.", "The first three moduli are a polycrystal's, as Hill's means of Reuss's and Voigt's bounds, and they give the sound speeds and the Debye temperature. The hydrostatic bulk modulus is a single crystal's, in the limit of zero pressure. The minimum conductivity is Cahill's estimate of what vibrations alone would carry in the same solid fully disordered, at high temperature, and isn't the crystal's.", "An elastically stable crystal can still have unstable vibrations.", "The remaining notes are on the crystal's structure and ground state.", "The gap in r²SCAN is typically 20 to 30% too narrow, by our tests."], "caution": "Some of these results are doubtful; see the notes after them.", "structure": {"cell": {"a": 5.855, "b": 11.526, "c": 5.608, "beta": 90.65}, "sites": [["Na", "4e", -0.0013, 0.1248, 0.2631], ["As", "4e", 0.4423, 0.1444, 0.7499], ["S", "4e", 0.0725, 0.1258, 0.7644], ["S", "4e", 0.4942, 0.6606, 0.1605]], "relaxed_in": "r²SCAN", "starting_structure": "a measured one from the Crystallography Open Database"}, "values": {"bulk_modulus_GPa": 19.3, "shear_modulus_GPa": 9.6, "young_modulus_GPa": 24.8, "poisson_ratio": 0.29, "elastically_stable": true, "elastic_constants_GPa": {"C11": 35.0, "C12": 8.8, "C13": 10.1, "C22": 37.2, "C23": 7.0, "C33": 64.5, "C44": 8.0, "C55": 5.5, "C66": 6.8, "C15": -0.5, "C25": -5.9, "C35": -2.8, "C46": -1.7}, "density_g_per_cm3": 2.84, "hydrostatic_bulk_modulus_GPa": 17.7, "bulk_modulus_bounds_GPa": [17.7, 20.9], "shear_modulus_bounds_GPa": [7.8, 11.4], "universal_anisotropy_index": 2.5, "bulk_over_shear_modulus": 2.0, "young_moduli_along_x_y_z_GPa": [31.5, 28.9, 60.2], "linear_compressibilities_along_x_y_z_per_TPa": [19.4, 25.8, 11.2], "longitudinal_sound_speed_km_per_s": 3.36, "transverse_sound_speed_km_per_s": 1.84, "mean_sound_speed_km_per_s": 2.05, "debye_temperature_K": 213, "minimum_lattice_thermal_conductivity_W_per_m_K": 0.48}, "measured": ["Measured: density 2.86 g/cm³ (monoclinic, directly measured density)."], "ground_state": {"method": "r²SCAN", "program": "dft", "energy_above_hull_meV_per_atom": 0, "magnetic_order": "none"}, "notes_on_the_results": {"notes": ["The crystal is so anisotropic that its polycrystal's shear modulus, and what follows from that, is only a rough guide."]}, "run_times": {"this_property": ["r²SCAN relaxation in a fixed cell for the elastic constants, 9 runs (16 atoms, 48 k-points): from 11 s (4 steps) to 27 s (6 steps) on 16 vCPUs (AMD EPYC), summing to 2.9 min."]}}